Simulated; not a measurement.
{"formula": "La3SbS6", "space_group": "Cmc2_1", "property": "point defect", "of": {"defect": "Zr on La's site", "site": ["La", "8b", 0.186, 0.3979, 0.0814]}, "method": {"name": "HSE06 supercell at one k-point, with the atoms held where r²SCAN+rVV10 left them after a search in PBEsol, and corrected for its size", "program": "VASP 6.6.1, with our DFT code for the band gap and the permittivities, and pydefect 0.10.1 for the correction"}, "notes": ["Charges from +1 to −1 were calculated, in a supercell of 60 atoms whose images lie 11.3 Å apart. There, at one mean-value k-point, away from Γ, VASP relaxed twelve defect structures with PBEsol, and then, with r²SCAN+rVV10, the best at each charge that the defect held. A relaxation stops, often at its first step in the second functional, once it is predicted to gain under 4 meV more in the first or 8 meV in the second, and that gain is counted. One that runs out of steps may have up to 50 meV left. The size correction (after Kumagai and Oba) uses a static permittivity of 14 to 35 by axis. Of two sites it is on the one that is lowest at a charge of +1, by 0.32 eV in PBEsol. Its other charges were started only there, and on another site its levels may differ.", "Only the nearest neighbours are listed, so longer bonds may be left out.", "The remaining notes are on the crystal's structure and ground state.", "The gap in r²SCAN+rVV10 is typically 20 to 30% too narrow, by our tests."], "caution": "Some of these results are doubtful; see the notes after them.", "values": {"host_band_gap_eV": 1.99, "stable_charges": null, "transition_levels": [{"charges": "+1/-1", "above_valence_band_eV": null, "below_conduction_band_eV": null}]}, "structure": {"cell": {"a": 11.065, "b": 13.846, "c": 7.078}, "sites": [["La", "4a", 0, 0.0998, 0], ["La", "8b", 0.186, 0.3979, 0.0814], ["Sb", "4a", 0, 0.326, 0.6091], ["S", "4a", 0, 0.2699, 0.2306], ["S", "4a", 0, 0.4849, 0.8358], ["S", "8b", 0.162, 0.2412, 0.7846], ["S", "8b", 0.1638, 0.024, 0.2892]], "relaxed_in": "r²SCAN+rVV10", "starting_structure": "a calculated one from the Alexandria database"}, "ground_state": {"method": "r²SCAN+rVV10", "program": "our DFT code", "energy_above_hull_meV_per_atom": 49, "magnetic_order": "none"}, "notes_on_the_results": {"notes": ["VASP then ran HSE06 on four of the defect's structures and on the perfect cell, with the atoms held. Those are the states that were stable in r²SCAN or might become so, with any other spin that lay lowest in PBEsol but that neither of the two could hold, and the hybrid hasn't tested any other charge. The valence-band top is the perfect cell's highest level, moved by r²SCAN's step from its k-point to the true top, and the gap of 2.0 eV is HSE06's by our DFT code. These values leave out spin–orbit coupling, which narrows the ground state's gap by 0.02 eV.", "As the Fermi level rises through the gap, the defect's charge seems to go from +1 to −1. (+1/−1) isn't settled: at a charge of 0, the study in r²SCAN, with self-interaction taken out, traps its electron, and the hybrid binds it less than that study does, and by under 0.6 eV if at all, on a structure from that study. Whatever that state's energy, the charges +1 and −1 cross 1.59 eV above the valence-band top and 0.40 eV below the conduction-band bottom, so the donor level is at least that deep. The charge of −1 may not be stable at all, since the state at a charge of 0 may lie lower.", "Counting from the valence-band top, the study from r²SCAN+rVV10's energies, in the same gap, has (+1/0) at 1.30 eV; (0/−1) unsettled at 1.67 eV. That study's energy at a charge of 0 isn't plain r²SCAN's, whose self-interaction tends to spread a carrier. The trapped electron's energy is taken from its orbital, as calculated in the same structure without that carrier. Not all of that study's levels are settled.", "At a charge of +1, it has 6 S at 2.50 to 2.78 Å, where La had 7 S at 2.82 to 3.18 Å (of which 1 S is now 3.84 Å away), and lies 0.3 Å off the site. At a charge of −1, it has 6 S at 2.43 to 2.85 Å, where La had 7 S at 2.82 to 3.18 Å (of which 1 S is now 3.75 Å away), and lies 0.3 Å off the site.", "With self-interaction taken out, the study in r²SCAN traps an electron 0.69 eV from the conduction-band bottom, at a charge of 0. Methods can differ by half an eV or more on such a carrier, even on one structure.", "Where Zr has a partly filled d or f shell, its levels are less sure, since its structures and spins come from semilocal functionals, and a hybrid too can misplace such a shell. Much of the conduction-band bottom lies on La, whose 4f levels r²SCAN+rVV10 misplaces, so the defect's levels are less sure than usual.", "These further numbers aren't settled. A state at a charge of 0 isn't counted, since a carrier is bound less than in r²SCAN with its self-interaction taken out. If it is counted, then by HSE06's own states, at +1, 0 and −1, the metastable (+1/0) lies 0.35 eV below the conduction-band bottom."], "on_the_method": {"known_error": "Twenty donors' levels were 0.13 eV from measured ones on average, but the eight deeper than 0.1 eV were 0.3 off and the worst 1.2."}}, "run_times": {"this_property": ["Our DFT code, r²SCAN single point (20 atoms, 16 k-points): 22 s on 4 vCPUs (AMD EPYC).", "Our DFT code, r²SCAN single point (20 atoms, 90 k-points): 33 s on 16 vCPUs (Intel Xeon).", "Our DFT code, r²SCAN single point with band energies, 2 runs (20 atoms, 16 k-points): 20 s (bands at 40 k-points) and 33 s (bands at 48 k-points) on 16 vCPUs (AMD EPYC).", "Our DFT code, HSE06 single point with band energies (20 atoms, 16 k-points, bands at 4 k-points): 3.6 min on 16 vCPUs (AMD EPYC).", "Our DFT code, r²SCAN single point with band energies (20 atoms, 36 k-points, bands at 4 k-points): 49 s on 4 vCPUs (Intel Xeon).", "Our DFT code, r²SCAN DFPT Γ-point phonons, permittivity and Born charges with their ground state (20 atoms, 32 k-points, further k-points of its own for the field's response): 68 s on 16 vCPUs (AMD EPYC).", "pydefect, finite-size charge corrections, 19 runs: 2 to 4 s each on 4 vCPUs (AMD EPYC), summing to 43 s.", "Its runs, timed or not, include those on the perfect crystal, and the semilocal search for the defect's structures."]}}